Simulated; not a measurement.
{"formula": "AgSbF6", "space_group": "Ia-3", "property": "pair of antisites", "of": {"defect": "Ag and Sb on each other's sites", "ends_as": "another defect, in which an exchanged atom lies far from the site that it was given", "charge": 0}, "method": {"name": "r²SCAN supercell, relaxed in a fixed cell", "program": "dft", "known_error": "It wasn't checked against measurement; in our tests larger cells changed it by up to 0.52 eV, and may change it by more where the two atoms aren't neighbours or leave their sites."}, "notes": ["Two nearby atoms of unlike elements, from among Ag and Sb, were exchanged in a supercell of 128 atoms that repeats every 13.7 Å, and all atoms were relaxed in the fixed cell.", "Only the neutral defect was calculated, though in a crystal with a gap a charged one may cost less.", "The values leave out spin–orbit coupling.", "The remaining notes are on the crystal's structure and ground state.", "r²SCAN puts Cu's and Ag's filled d levels too high, so such a compound's gap is typically 1 to 2 eV too narrow, and can close.", "With spin–orbit coupling a gap in r²SCAN is usually too narrow, so it needn't be nearer the real one than the gap without."], "caution": "Some of these results are doubtful; see the notes after them.", "structure": {"cell": {"a": 9.72}, "sites": [["Ag", "8a", 0, 0, 0], ["Sb", "8b", 0.25, 0.25, 0.25], ["F", "48e", 0.1039, 0.1361, 0.3118]], "relaxed_in": "r²SCAN", "starting_structure": "a measured one from the Crystallography Open Database"}, "values": {"energy_to_exchange_two_nearby_atoms_eV": 3.83}, "ground_state": {"method": "r²SCAN", "program": "dft", "energy_above_hull_meV_per_atom": 0, "magnetic_order": "none"}, "notes_on_the_results": {"notes": ["The pair is Ag–Sb (4.21 Å), whose exchange takes 3.83 eV.", "The exchanged Sb ends 1.3 Å from the site that it was given, so the energy is that of what the swap turns into, and not of a plain pair of antisites. The distances that shorten by 0.4 Å or more, to under 3.6 Å, are 3 F–Sb from 3.46 to 2.00 Å, 1 Ag–Ag from 4.21 to 3.14 Å, 1 Ag–Sb from 4.21 to 3.24 Å, 3 Ag–F from 3.46 to 2.75 Å and 3 F–F from 4.05 to 3.50 Å. In all, 1 Sb and 1 Ag move by 0.8 to 1.3 Å.", "The exchanged atoms' moments: Ag +0.5 μB, against +0.0 on its own site. Each is counted in a sphere whose size follows the atom's shortest bond, so part of a change can come from that. It has a moment of 2.00 μB. The crystal's gap in r²SCAN is 2.26 eV, and the swap leaves 2.0 empty states in it, about 0.5 eV above the valence band.", "The swap is set against the supercell relaxed without it, which lies 0.05 eV under the undistorted crystal. A learned potential (PET-OMat) gave DFT its first guess, and found no other low minimum by pushing the atoms around this pair, leaving aside any in which it goes back.", "The remaining notes are on the crystal's structure and ground state.", "Learned potentials relaxed some other structures of this formula and put them higher, and DFT didn't calculate them, so one may still be lower.", "The ground state's band edges weren't searched for again with spin–orbit coupling, so its gap with that may be too wide."]}, "run_times": {"this_property": ["The learned potential PET-OMat, relaxations of a supercell with an antisite pair (128 atoms, 1 defect position): 3.9 min on 16 vCPUs (AMD EPYC).", "r²SCAN relaxation in a fixed cell, 3 runs (128 atoms, 4 k-points): from 44 s (7 steps) to 3.0 min (spin-polarised, 7 steps) on 16 vCPUs (Intel Xeon), summing to 5.2 min.", "r²SCAN single point, 5 runs (128 atoms): from 41 s to 4.7 min (both of those: 4 k-points, spin-polarised) on 16 vCPUs (Intel Xeon), summing to 10 min.", "r²SCAN single point, 2 runs (32 atoms): 19 s (32 k-points) and 20 s (16 k-points) on 4 vCPUs (Intel Xeon).", "Together these used 5.2 vCPU-hours.", "Its runs, timed or not, include those on the perfect crystal."]}}